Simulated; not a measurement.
{"formula": "CeCo2Al8", "space_group": "Pbam", "property": "altermagnetism and spin splitting", "method": {"name": "r²SCAN", "program": "dft", "known_error": "Its classing of a given order agreed with a second analysis for all 137 antiferromagnets in our tests, so it is as sure as the calculated order and structure."}, "notes": ["The remaining notes are on the crystal's structure and ground state.", "r²SCAN leaves the 4f electron of trivalent Ce at the Fermi level, which can make an insulator a metal. A partly filled 4f shell has several states in r²SCAN, and a calculation can end in one that is up to 0.1 eV per atom above the lowest.", "r²SCAN can give a metal moments that are too large, or that the real one lacks, and can choose the wrong order."], "caution": "The crystal's structure or ground state is in some doubt; see the notes after the results.", "values": {"is_altermagnet": false, "largest_spin_moment_within_a_sphere_μB": 0.89, "best_other_order_less_best_altermagnet_meV_per_magnetic_atom": -44}, "structure": {"cell": {"a": 12.369, "b": 14.273, "c": 3.985}, "sites": [["Ce", "4g", 0.1592, 0.1814, 0], ["Co", "4g", 0.0347, 0.5947, 0], ["Co", "4g", 0.1512, 0.9033, 0], ["Al", "2a", 0, 0, 0], ["Al", "2d", 0, 0.5, 0.5], ["Al", "4g", 0.0955, 0.7473, 0], ["Al", "4g", 0.1595, 0.4559, 0], ["Al", "4h", 0.0257, 0.8683, 0.5], ["Al", "4h", 0.0474, 0.3212, 0.5], ["Al", "4h", 0.1587, 0.6207, 0.5], ["Al", "4h", 0.1688, 0.0079, 0.5], ["Al", "4h", 0.2354, 0.8278, 0.5]], "relaxed_in": "r²SCAN", "starting_structure": "a measured one from the Crystallography Open Database"}, "ground_state": {"method": "r²SCAN", "program": "dft", "energy_above_hull_meV_per_atom": 0, "magnetic_order": "antiferromagnetic", "kind_of_order_is_decided_in_this_method": false}, "notes_on_the_results": {"notes": ["In the calculated order, spins are opposed in all of the Ce–Ce pairs at 3.99 Å. The real crystal's pattern can be another.", "It isn't an altermagnet, since a translation takes one spin's atoms to the other's, which makes the two spins' bands the same at every k-point. Of the orders that were searched, the best altermagnet lies 44 meV per Ce higher. That compares the best order of each sort on the structure and k-points of the search's rougher runs, and so leaves out what each gains by relaxing.", "The remaining notes are on the crystal's structure and ground state.", "The magnetic order is undecided, since the states that were compared may fill their orbitals differently."]}}